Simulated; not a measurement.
{"formula": "Zn2TeSe", "space_group": "P3m1", "property": "point defect", "of": {"defect": "Te on Se's site"}, "method": {"name": "r²SCAN+rVV10 supercell at one k-point, searched from several starting structures in PBEsol, corrected for its size, and set against HSE06's band edges", "program": "VASP 6.6.1, with our DFT code for the band edges and the permittivity, and pydefect 0.10.1 for the correction"}, "notes": ["Charges from +2 to −2 were calculated, in a supercell of 48 atoms whose images lie 10.7 Å apart. There, at one mean-value k-point, away from Γ, VASP relaxed 15 defect structures with PBEsol, and then, with r²SCAN+rVV10, the best at each charge that the defect held. A relaxation stops, often at its first step in the second functional, once it is predicted to gain under 4 meV more in the first or 8 meV in the second, and that gain is counted. One that runs out of steps may have up to 50 meV left. The size correction (after Kumagai and Oba) uses a static permittivity of 9.7 to 10.1 by axis.", "An electron that might trap itself beside it wasn't sought. Only the nearest neighbours are listed, so longer bonds may be left out.", "The remaining notes are on the crystal's structure and ground state.", "Without spin–orbit coupling, a narrow gap in r²SCAN+rVV10 of a compound of Sb, Te, Hg or Tl can be too wide as well as too narrow.", "With spin–orbit coupling a gap in r²SCAN+rVV10 is usually too narrow, so it needn't be nearer the real one than the gap without."], "caution": "Some of these results are doubtful; see the notes after them.", "structure": {"cell": {"a": 4.139, "c": 6.809}, "sites": [["Zn", "1a", 0, 0, 0], ["Zn", "1b", "1/3", "2/3", 0.4679], ["Te", "1a", 0, 0, 0.613], ["Se", "1b", "1/3", "2/3", 0.1092]], "relaxed_in": "r²SCAN+rVV10", "starting_structure": "a calculated one from the Alexandria database"}, "values": {"host_band_gap_eV": 1.5, "stable_charges": [0], "transition_levels": [], "formation_energy_with_fermi_level_at_valence_band_top_eV": {"0": -0.08}, "formation_energy_with_fermi_level_in_mid_gap_eV": -0.08, "growth_for_these_energies": {"favours_the_defect": "most", "chemical_potentials_from_elements_at_0_K_eV": {"Te": 0.0, "Se": -0.59}, "in_equilibrium_with": ["the phases into which the crystal would decompose, in its place", "solid ZnSe from the Materials Project", "solid ZnTe from the Materials Project"]}}, "ground_state": {"method": "r²SCAN+rVV10", "program": "our DFT code", "energy_above_hull_meV_per_atom": 36, "magnetic_order": "none"}, "notes_on_the_results": {"notes": ["Aligned by the mean electrostatic potential, HSE06's valence-band top lies 0.26 eV below r²SCAN+rVV10's, and its conduction-band bottom 0.26 eV above r²SCAN+rVV10's, whose gap is 0.99 eV with the supercell's settings. These values leave out spin–orbit coupling, which narrows the ground state's gap by 0.26 eV. Unless it is said below, a deep level stays put while those edges move, so its depth changes by that edge's shift.", "The defect is neutral at every Fermi level, with no level in the gap.", "At a charge of 0, it has 4 Zn at 2.59 to 2.64 Å, where Se had 4 Zn at 2.44 to 2.50 Å.", "These energies put the crystal 36 meV per atom above its competing phases of other formulas, so it is taken as level with them, which narrows the chemical potentials' range or fixes them.", "When neutral it costs about nothing, so it mixes freely with the host.", "The remaining notes are on the crystal's structure and ground state.", "Another structure of this formula, one from Alexandria in space group I-42d, lies 22 meV per atom below the crystal."], "on_the_method": {"known_error": "This sort of defect wasn't checked systematically, but donors' levels deeper than 0.1 eV were 0.4 eV from measured ones on average, and anion vacancies' 0.6 eV; formation energies were 0.5 eV off for Schottky and Frenkel pairs, nearly all in halides, and a like calculation of neutral oxygen vacancies was 0.8 eV off."}}, "run_times": {"this_property": ["Our DFT code, r²SCAN single point, 2 runs (4 atoms): 5 s (144 k-points) and 7 s (450 k-points) on 4 vCPUs (AMD EPYC).", "Our DFT code, r²SCAN single point with band energies, 2 runs (4 atoms, 144 k-points): 5 s (bands at 4 k-points) and 9 s (bands at 82 k-points) on 4 vCPUs (AMD EPYC).", "Our DFT code, HSE06 single point (4 atoms, 196 k-points): 19 s on 16 vCPUs (AMD EPYC).", "Our DFT code, r²SCAN single point with band energies (4 atoms, 240 k-points, bands at 4 k-points): 5 s on 4 vCPUs (AMD EPYC).", "Our DFT code, r²SCAN DFPT Γ-point phonons, permittivity and Born charges with their ground state (4 atoms, 288 k-points, 972-point k-mesh for the density and further k-points of its own for the field's response): 25 s on 16 vCPUs (AMD EPYC).", "pydefect, finite-size charge corrections, 12 runs: 2 s each on 4 vCPUs (AMD EPYC), summing to 24 s.", "Its runs, timed or not, include those on the perfect crystal, and any on an element, but not those behind its hull of competing phases."]}}